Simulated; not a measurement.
{"formula": "Sc3ZrSn", "space_group": "P2_1/m", "property": "magnetic moments under pressure", "method": {"name": "r²SCAN, from cells of slightly less and more volume with the shape and atoms relaxed, at 0 K", "program": "dft", "known_error": "In our tests of r²SCAN on three strongly magnetic metals, the net moment's fall with pressure was within 12% of the measured one in two of them, but three times too small in YFe₂, and in 29 crystals whose d ln m/d ln V was 1 or more, another meta-GGA found no magnetic order in half, and typically differed by a factor of two in the rest."}, "notes": ["The values leave out spin–orbit coupling."], "caution": "The crystal's structure or ground state is in some doubt; see the notes after the results.", "values": {"log_moment_slope_with_log_volume": 1.02, "hydrostatic_bulk_modulus_GPa": 75.6}, "structure": {"cell": {"a": 5.67, "b": 5.084, "c": 8.306, "beta": 106.75}, "sites": [["Sc", "2e", 0.1404, 0.25, 0.0955], ["Sc", "2e", 0.3332, 0.25, 0.4926], ["Sc", "2e", 0.7537, 0.25, 0.2838], ["Zr", "2e", 0.5057, 0.25, 0.887], ["Sn", "2e", 0.9178, 0.25, 0.6913]], "relaxed_in": "r²SCAN", "starting_structure": "a calculated one from the Alexandria database"}, "ground_state": {"method": "r²SCAN", "program": "dft", "energy_above_hull_meV_per_atom": 55, "magnetic_order": "antiferromagnetic", "kind_of_order_is_decided_in_this_method": false}, "notes_on_the_results": {"notes": ["With 2% less and more volume (steps of 0.02 in ln V), and the shape and atoms relaxed, in the same magnetic order, the pressure changes by +1.57 and −1.45 GPa, which is a bulk modulus of 75.6 GPa. Each 1% of volume changes a by 0.36%, b by 0.30% and c by 0.33%, and the angles too.", "The integral of the spin density's size, which is 0.28 μB per atom, changes by −1.90% when squeezed and by +2.18% when stretched, so d ln m/d ln V is 1.02.", "The remaining notes are on the crystal's structure and ground state.", "The magnetic order is undecided, since the lowest states are too close to rank with confidence. DFT often gives a metal weak moments that the real one lacks, so this one's may not be real."]}, "run_times": {"this_property": ["r²SCAN relaxation in a fixed cell, 9 runs (20 atoms, 196 k-points, spin-polarised): from 99 s (3 steps) to 4.7 min (4 steps) on 16 vCPUs, summing to 28 min."]}}